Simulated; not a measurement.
{"material": "Si₀.₃₄₃₇₅Ge₀.₆₅₆₂₅/Si₀.₅Ge₀.₅ on Ge(110)", "family": "junctions of silicon, germanium and tin", "design": {"substrate": "Ge", "face": "110", "first": "Si0.34375Ge0.65625", "second": "Si0.5Ge0.5"}, "junction": "Si₀.₃₄₃₇₅Ge₀.₆₅₆₂₅/Si₀.₅Ge₀.₅ on Ge(110)", "substrate": "Ge", "face": "110", "method": "VASP. Each layer is strained to the substrate's lattice and relaxed in r²SCAN+rVV10. Its band edges are HSE06's, plus the shift that spin–orbit coupling gives the valence edge in r²SCAN. A superlattice of the two, relaxed in r²SCAN, lines them up. An alloy's conduction edge is the centre of its lowest unfolded valley. Its valence edge comes from the centre of its cell's three top levels, split again by the standard three-band formula, with its parents' calculated splitting under this strain and the cell's own strength of spin–orbit coupling.", "check_against_measurements": {"summary": "Against 19 measured junctions on (001), the barrier for holes missed by 0.10 eV on average, which passed narrowly. Most were measured by only one laboratory each, 17 have pure silicon as one side, and only three differ in tin, by up to 10%. The four barriers for electrons all join silicon to alloys with at most 35% germanium, so those in germanium-rich or tin alloys are unchecked, as are junctions of germanium with its tin alloys, the (110) face and the gaps.", "properties": {"barrier for holes": {"bar": "met", "least_change_taken_as_resolved": "0.2 eV"}, "barrier for electrons": {"bar": "missed, with only four measured junctions against the six needed, though those were 0.05 eV off on average", "least_change_taken_as_resolved": "0.2 eV"}}}, "limits": "The atoms are at rest and the interfaces abrupt. Each layer is taken as coherent and uniform, whether or not it could be grown so. This method's gaps are mostly too small, by up to about 0.3 eV in cubic III–V compounds, 0.5 in cubic II–VI ones and 0.9 in ZnO, so it can close a narrow gap that is really open. Against the centre of the top levels in cells of 256 atoms, in r²SCAN without spin–orbit coupling, an alloy's valence edge was mostly within 0.04 eV, but up to 0.12 too low in alloys of very unlike anions, whose highest, partly localised level lay up to 0.18 above it. The small cell also mixes the valleys, so the conduction edge can lie 0.3 eV above the cell's lowest level, and is then uncertain by about 0.1.", "definition": "A barrier is the step in energy that a carrier meets in passing from the first layer into the second, as the mean of the superlattice's two interfaces. For electrons it is the second layer's conduction edge less the first's, and for holes the first layer's valence edge less the second's.", "barriers_eV": {"HSE06": {"electrons": -0.102, "holes": 0.077}, "HSE06 with spin–orbit coupling": {"electrons": -0.102, "holes": 0.093}}, "alignment_as_calculated": "of type II, with electrons in the second layer and holes in the first, whose edges lie 0.80 eV apart, though its smaller barrier is near enough to zero for the method's error to change the type", "first_layer": {"material": "Si0.34375Ge0.65625", "cell": "one special quasirandom structure of 32 atoms", "unstrained_a_by_Vegards_law_A": 5.575, "mean_strain_in_plane_percent": 1.35, "strain_along_growth_axis_percent": -0.73, "mean_tensile_stress_in_plane_GPa": 2.7, "mean_bond_lengths_A": {"Ge–Ge": 2.457, "Si–Ge": 2.418, "Si–Si": 2.381}, "band_gap_eV": {"HSE06": 0.939, "HSE06 with spin–orbit coupling": 0.902}, "HSE06_valleys_above_conduction_edge_eV": {"Δ": [0.0, 0.0, 0.03], "L": [0.03, 0.0, 0.21, 0.22], "X": [0.13, 0.12, 0.07], "Γ": [0.69]}, "splitting_of_top_two_valence_bands_from_its_parents_under_this_strain_eV": 0.127, "small_cells_own_highest_level_above_the_valence_edge_eV": 0.017, "structure_before_relaxing": {"cell_A": [[7.99, 0.0, 0.0], [0.0, 11.3, 0.0], [0.0, 0.0, 7.821]], "symbols": ["Ge", "Ge", "Ge", "Si", "Ge", "Ge", "Ge", "Ge", "Si", "Ge", "Ge", "Ge", "Si", "Si", "Ge", "Ge", "Ge", "Ge", "Si", "Ge", "Ge", "Si", "Si", "Ge", "Si", "Si", "Si", "Ge", "Ge", "Ge", "Si", "Ge"], "positions_A": [[0.0, 0.0, 0.978], [0.0, 1.412, 2.933], [1.998, 2.825, 2.933], [1.998, 4.238, 0.978], [0.0, 0.0, 4.888], [0.0, 1.412, 6.844], [1.998, 2.825, 6.844], [1.998, 4.238, 4.888], [0.0, 5.65, 0.978], [0.0, 7.062, 2.933], [1.998, 8.475, 2.933], [1.998, 9.888, 0.978], [0.0, 5.65, 4.888], [0.0, 7.062, 6.844], [1.998, 8.475, 6.844], [1.998, 9.888, 4.888], [3.995, 0.0, 0.978], [3.995, 1.412, 2.933], [5.993, 2.825, 2.933], [5.993, 4.238, 0.978], [3.995, 0.0, 4.888], [3.995, 1.412, 6.844], [5.993, 2.825, 6.844], [5.993, 4.238, 4.888], [3.995, 5.65, 0.978], [3.995, 7.062, 2.933], [5.993, 8.475, 2.933], [5.993, 9.888, 0.978], [3.995, 5.65, 4.888], [3.995, 7.062, 6.844], [5.993, 8.475, 6.844], [5.993, 9.888, 4.888]]}, "structure_after_relaxing": {"cell_A": [[7.99, 0.0, 0.0], [0.0, 11.3, 0.0], [0.0, 0.0, 7.827]], "symbols": ["Ge", "Ge", "Ge", "Si", "Ge", "Ge", "Ge", "Ge", "Si", "Ge", "Ge", "Ge", "Si", "Si", "Ge", "Ge", "Ge", "Ge", "Si", "Ge", "Ge", "Si", "Si", "Ge", "Si", "Si", "Si", "Ge", "Ge", "Ge", "Si", "Ge"], "positions_A": [[-0.017, -0.015, 0.983], [-0.03, 1.449, 2.927], [1.988, 2.866, 2.905], [2.0, 4.305, 0.974], [-0.013, -0.009, 4.888], [-0.028, 1.446, 6.857], [2.025, 2.843, 6.879], [1.974, 4.286, 4.897], [0.01, 5.637, 0.951], [-0.027, 7.035, 2.931], [2.026, 8.435, 2.931], [1.999, 9.896, 0.974], [-0.016, 5.658, 4.921], [-0.028, 7.033, 6.854], [1.966, 8.429, 6.852], [2.003, 9.891, 4.895], [4.014, 0.011, 0.948], [4.023, 1.455, 2.932], [5.999, 2.845, 2.93], [5.988, 4.252, 0.975], [4.01, 0.016, 4.923], [4.024, 1.453, 6.853], [5.968, 2.822, 6.855], [6.017, 4.227, 4.897], [3.984, 5.644, 1.002], [4.022, 7.055, 2.905], [5.967, 8.426, 2.926], [5.993, 9.835, 0.974], [4.012, 5.664, 4.866], [4.022, 7.058, 6.879], [6.021, 8.421, 6.857], [5.988, 9.829, 4.895]]}}, "second_layer": {"material": "Si0.5Ge0.5", "cell": "one special quasirandom structure of 32 atoms", "unstrained_a_by_Vegards_law_A": 5.541, "mean_strain_in_plane_percent": 1.97, "strain_along_growth_axis_percent": -1.02, "mean_tensile_stress_in_plane_GPa": 4.0, "mean_bond_lengths_A": {"Ge–Ge": 2.465, "Si–Ge": 2.422, "Si–Si": 2.383}, "band_gap_eV": {"HSE06": 0.914, "HSE06 with spin–orbit coupling": 0.893}, "HSE06_valleys_above_conduction_edge_eV": {"Δ": [0.0, 0.0, 0.04], "X": [0.15, 0.15, 0.04], "L": [0.13, 0.13, 0.42, 0.42], "Γ": [1.02]}, "splitting_of_top_two_valence_bands_from_its_parents_under_this_strain_eV": 0.202, "small_cells_own_highest_level_above_the_valence_edge_eV": 0.019, "structure_before_relaxing": {"cell_A": [[7.99, 0.0, 0.0], [0.0, 11.3, 0.0], [0.0, 0.0, 7.745]], "symbols": ["Ge", "Si", "Ge", "Ge", "Ge", "Si", "Si", "Si", "Ge", "Ge", "Si", "Ge", "Ge", "Ge", "Ge", "Si", "Si", "Si", "Si", "Ge", "Si", "Si", "Ge", "Si", "Si", "Ge", "Ge", "Ge", "Si", "Ge", "Si", "Si"], "positions_A": [[0.0, 0.0, 0.968], [0.0, 1.412, 2.904], [1.998, 2.825, 2.904], [1.998, 4.238, 0.968], [0.0, 0.0, 4.841], [0.0, 1.412, 6.777], [1.998, 2.825, 6.777], [1.998, 4.238, 4.841], [0.0, 5.65, 0.968], [0.0, 7.062, 2.904], [1.998, 8.475, 2.904], [1.998, 9.888, 0.968], [0.0, 5.65, 4.841], [0.0, 7.062, 6.777], [1.998, 8.475, 6.777], [1.998, 9.888, 4.841], [3.995, 0.0, 0.968], [3.995, 1.412, 2.904], [5.993, 2.825, 2.904], [5.993, 4.238, 0.968], [3.995, 0.0, 4.841], [3.995, 1.412, 6.777], [5.993, 2.825, 6.777], [5.993, 4.238, 4.841], [3.995, 5.65, 0.968], [3.995, 7.062, 2.904], [5.993, 8.475, 2.904], [5.993, 9.888, 0.968], [3.995, 5.65, 4.841], [3.995, 7.062, 6.777], [5.993, 8.475, 6.777], [5.993, 9.888, 4.841]]}, "structure_after_relaxing": {"cell_A": [[7.99, 0.0, 0.0], [0.0, 11.3, 0.0], [0.0, 0.0, 7.756]], "symbols": ["Ge", "Si", "Ge", "Ge", "Ge", "Si", "Si", "Si", "Ge", "Ge", "Si", "Ge", "Ge", "Ge", "Ge", "Si", "Si", "Si", "Si", "Ge", "Si", "Si", "Ge", "Si", "Si", "Ge", "Ge", "Ge", "Si", "Ge", "Si", "Si"], "positions_A": [[0.0, 0.049, 0.969], [-0.029, 1.448, 2.926], [2.013, 2.787, 2.939], [2.029, 4.226, 0.938], [0.0, -0.012, 4.847], [0.029, 1.448, 6.769], [2.012, 2.79, 6.755], [2.029, 4.222, 4.875], [-0.0, 5.644, 0.969], [0.032, 7.102, 2.928], [2.015, 8.494, 2.939], [2.029, 9.922, 1.001], [-0.0, 5.583, 4.847], [-0.032, 7.102, 6.767], [2.015, 8.492, 6.756], [2.029, 9.917, 4.819], [3.995, 0.045, 0.969], [4.025, 1.395, 2.924], [5.978, 2.79, 2.94], [5.961, 4.226, 1.0], [3.995, -0.011, 4.847], [3.965, 1.395, 6.771], [5.977, 2.787, 6.756], [5.962, 4.222, 4.82], [3.995, 5.642, 0.969], [3.963, 7.043, 2.925], [5.975, 8.492, 2.939], [5.961, 9.922, 0.938], [3.995, 5.585, 4.847], [4.027, 7.043, 6.77], [5.975, 8.494, 6.755], [5.962, 9.917, 4.876]]}}, "superlattice_before_relaxing": {"cell_A": [[7.99, 0.0, 0.0], [0.0, 11.3, 0.0], [0.0, 0.0, 31.166]], "symbols": ["Ge", "Ge", "Ge", "Si", "Ge", "Ge", "Ge", "Ge", "Si", "Ge", "Ge", "Ge", "Si", "Si", "Ge", "Ge", "Ge", "Ge", "Si", "Ge", "Ge", "Si", "Si", "Ge", "Si", "Si", "Si", "Ge", "Ge", "Ge", "Si", "Ge", "Ge", "Ge", "Ge", "Si", "Ge", "Ge", "Ge", "Ge", "Si", "Ge", "Ge", "Ge", "Si", "Si", "Ge", "Ge", "Ge", "Ge", "Si", "Ge", "Ge", "Si", "Si", "Ge", "Si", "Si", "Si", "Ge", "Ge", "Ge", "Si", "Ge", "Ge", "Si", "Ge", "Ge", "Ge", "Si", "Si", "Si", "Ge", "Ge", "Si", "Ge", "Ge", "Ge", "Ge", "Si", "Si", "Si", "Si", "Ge", "Si", "Si", "Ge", "Si", "Si", "Ge", "Ge", "Ge", "Si", "Ge", "Si", "Si", "Ge", "Si", "Ge", "Ge", "Ge", "Si", "Si", "Si", "Ge", "Ge", "Si", "Ge", "Ge", "Ge", "Ge", "Si", "Si", "Si", "Si", "Ge", "Si", "Si", "Ge", "Si", "Si", "Ge", "Ge", "Ge", "Si", "Ge", "Si", "Si"], "positions_A": [[7.974, 11.285, 0.983], [7.96, 1.449, 2.927], [1.988, 2.866, 2.905], [2.0, 4.305, 0.974], [7.977, 11.291, 4.888], [7.962, 1.446, 6.857], [2.025, 2.843, 6.879], [1.974, 4.286, 4.897], [0.01, 5.637, 0.951], [7.964, 7.035, 2.931], [2.026, 8.435, 2.931], [1.999, 9.896, 0.974], [7.974, 5.658, 4.921], [7.962, 7.033, 6.854], [1.966, 8.429, 6.852], [2.003, 9.891, 4.895], [4.014, 0.011, 0.948], [4.023, 1.455, 2.932], [5.999, 2.845, 2.93], [5.988, 4.252, 0.975], [4.01, 0.016, 4.923], [4.024, 1.453, 6.853], [5.968, 2.822, 6.855], [6.017, 4.227, 4.897], [3.984, 5.644, 1.002], [4.022, 7.055, 2.905], [5.967, 8.426, 2.926], [5.993, 9.835, 0.974], [4.012, 5.664, 4.866], [4.022, 7.058, 6.879], [6.021, 8.421, 6.857], [5.988, 9.829, 4.895], [7.974, 11.285, 8.81], [7.96, 1.449, 10.754], [1.988, 2.866, 10.732], [2.0, 4.305, 8.801], [7.977, 11.291, 12.715], [7.962, 1.446, 14.684], [2.025, 2.843, 14.706], [1.974, 4.286, 12.724], [0.01, 5.637, 8.778], [7.964, 7.035, 10.758], [2.026, 8.435, 10.758], [1.999, 9.896, 8.801], [7.974, 5.658, 12.748], [7.962, 7.033, 14.681], [1.966, 8.429, 14.679], [2.003, 9.891, 12.722], [4.014, 0.011, 8.775], [4.023, 1.455, 10.759], [5.999, 2.845, 10.757], [5.988, 4.252, 8.802], [4.01, 0.016, 12.75], [4.024, 1.453, 14.68], [5.968, 2.822, 14.682], [6.017, 4.227, 12.724], [3.984, 5.644, 8.829], [4.022, 7.055, 10.732], [5.967, 8.426, 10.753], [5.993, 9.835, 8.801], [4.012, 5.664, 12.693], [4.022, 7.058, 14.706], [6.021, 8.421, 14.684], [5.988, 9.829, 12.722], [0.0, 0.049, 16.624], [7.962, 1.448, 18.58], [2.013, 2.787, 18.593], [2.029, 4.226, 16.593], [0.0, 11.288, 20.502], [0.029, 1.448, 22.423], [2.012, 2.79, 22.409], [2.029, 4.222, 20.529], [7.99, 5.644, 16.624], [0.032, 7.102, 18.582], [2.015, 8.494, 18.594], [2.029, 9.922, 16.655], [0.0, 5.583, 20.502], [7.959, 7.102, 22.421], [2.015, 8.492, 22.41], [2.029, 9.917, 20.473], [3.995, 0.045, 16.624], [4.025, 1.395, 18.578], [5.978, 2.79, 18.594], [5.961, 4.226, 16.655], [3.995, 11.289, 20.502], [3.965, 1.395, 22.425], [5.977, 2.787, 22.41], [5.962, 4.222, 20.474], [3.995, 5.642, 16.624], [3.963, 7.043, 18.579], [5.975, 8.492, 18.593], [5.961, 9.922, 16.593], [3.995, 5.585, 20.502], [4.027, 7.043, 22.424], [5.975, 8.494, 22.409], [5.962, 9.917, 20.53], [0.0, 0.049, 24.379], [7.962, 1.448, 26.336], [2.013, 2.787, 26.349], [2.029, 4.226, 24.348], [0.0, 11.288, 28.257], [0.029, 1.448, 30.178], [2.012, 2.79, 30.165], [2.029, 4.222, 28.285], [7.99, 5.644, 24.379], [0.032, 7.102, 26.337], [2.015, 8.494, 26.349], [2.029, 9.922, 24.411], [0.0, 5.583, 28.257], [7.959, 7.102, 30.177], [2.015, 8.492, 30.166], [2.029, 9.917, 28.229], [3.995, 0.045, 24.379], [4.025, 1.395, 26.334], [5.978, 2.79, 26.35], [5.961, 4.226, 24.41], [3.995, 11.289, 28.257], [3.965, 1.395, 30.181], [5.977, 2.787, 30.166], [5.962, 4.222, 28.23], [3.995, 5.642, 24.379], [3.963, 7.043, 26.335], [5.975, 8.492, 26.348], [5.961, 9.922, 24.348], [3.995, 5.585, 28.257], [4.027, 7.043, 30.18], [5.975, 8.494, 30.165], [5.962, 9.917, 28.286]]}, "superlattice_after_relaxing": {"cell_A": [[7.99, 0.0, 0.0], [0.0, 11.3, 0.0], [0.0, 0.0, 31.166]], "symbols": ["Ge", "Ge", "Ge", "Si", "Ge", "Ge", "Ge", "Ge", "Si", "Ge", "Ge", "Ge", "Si", "Si", "Ge", "Ge", "Ge", "Ge", "Si", "Ge", "Ge", "Si", "Si", "Ge", "Si", "Si", "Si", "Ge", "Ge", "Ge", "Si", "Ge", "Ge", "Ge", "Ge", "Si", "Ge", "Ge", "Ge", "Ge", "Si", "Ge", "Ge", "Ge", "Si", "Si", "Ge", "Ge", "Ge", "Ge", "Si", "Ge", "Ge", "Si", "Si", "Ge", "Si", "Si", "Si", "Ge", "Ge", "Ge", "Si", "Ge", "Ge", "Si", "Ge", "Ge", "Ge", "Si", "Si", "Si", "Ge", "Ge", "Si", "Ge", "Ge", "Ge", "Ge", "Si", "Si", "Si", "Si", "Ge", "Si", "Si", "Ge", "Si", "Si", "Ge", "Ge", "Ge", "Si", "Ge", "Si", "Si", "Ge", "Si", "Ge", "Ge", "Ge", "Si", "Si", "Si", "Ge", "Ge", "Si", "Ge", "Ge", "Ge", "Ge", "Si", "Si", "Si", "Si", "Ge", "Si", "Si", "Ge", "Si", "Si", "Ge", "Ge", "Ge", "Si", "Ge", "Si", "Si"], "positions_A": [[7.981, 11.311, 0.931], [7.96, 1.448, 2.905], [1.987, 2.869, 2.892], [2.003, 4.276, 0.936], [7.974, 11.293, 4.872], [7.961, 1.449, 6.845], [2.026, 2.846, 6.864], [1.973, 4.293, 4.883], [0.019, 5.626, 0.986], [7.965, 7.034, 2.945], [2.023, 8.438, 2.92], [2.003, 9.9, 0.96], [7.972, 5.664, 4.93], [7.962, 7.038, 6.855], [1.966, 8.434, 6.847], [2.003, 9.894, 4.886], [4.004, 0.023, 0.942], [4.023, 1.465, 2.926], [6.001, 2.848, 2.933], [5.989, 4.263, 0.99], [4.011, 0.019, 4.915], [4.024, 1.455, 6.848], [5.966, 2.824, 6.853], [6.018, 4.231, 4.898], [3.978, 5.644, 0.99], [4.02, 7.059, 2.89], [5.969, 8.432, 2.91], [5.986, 9.855, 0.962], [4.013, 5.67, 4.855], [4.022, 7.061, 6.871], [6.02, 8.425, 6.849], [5.986, 9.828, 4.885], [7.972, 11.291, 8.804], [7.96, 1.454, 10.754], [1.987, 2.877, 10.722], [2.0, 4.307, 8.786], [7.972, 11.287, 12.712], [7.959, 1.439, 14.684], [2.03, 2.806, 14.661], [1.975, 4.295, 12.717], [0.01, 5.638, 8.768], [7.962, 7.033, 10.743], [2.026, 8.435, 10.758], [1.999, 9.901, 8.801], [7.971, 5.67, 12.736], [7.957, 7.074, 14.641], [1.972, 8.453, 14.699], [2.006, 9.894, 12.725], [4.014, 0.018, 8.777], [4.023, 1.465, 10.765], [6.0, 2.853, 10.758], [5.988, 4.254, 8.798], [4.014, 0.014, 12.752], [4.025, 1.421, 14.707], [5.961, 2.81, 14.681], [6.015, 4.23, 12.729], [3.983, 5.645, 8.819], [4.022, 7.055, 10.721], [5.966, 8.423, 10.736], [5.991, 9.84, 8.792], [4.014, 5.674, 12.689], [4.027, 7.07, 14.702], [6.014, 8.455, 14.675], [5.984, 9.828, 12.698], [-0.008, 0.023, 16.675], [7.96, 1.448, 18.602], [2.014, 2.783, 18.606], [2.026, 4.256, 16.632], [0.001, 11.287, 20.518], [0.03, 1.445, 22.435], [2.012, 2.785, 22.424], [2.03, 4.213, 20.543], [7.98, 5.656, 16.584], [0.028, 7.102, 18.564], [2.018, 8.49, 18.603], [2.026, 9.919, 16.668], [0.001, 5.578, 20.491], [7.959, 7.096, 22.42], [2.016, 8.487, 22.414], [2.03, 9.915, 20.481], [4.006, 0.035, 16.631], [4.027, 1.387, 18.584], [5.977, 2.785, 18.592], [5.961, 4.214, 16.639], [3.995, 11.288, 20.509], [3.966, 1.393, 22.429], [5.979, 2.784, 22.412], [5.961, 4.216, 20.473], [4.002, 5.64, 16.634], [3.965, 7.037, 18.592], [5.972, 8.485, 18.609], [5.967, 9.903, 16.605], [3.995, 5.577, 20.511], [4.029, 7.037, 22.432], [5.976, 8.49, 22.417], [5.961, 9.918, 20.54], [0.0, 0.044, 24.385], [7.961, 1.443, 26.337], [2.014, 2.778, 26.361], [2.031, 4.222, 24.364], [0.003, 11.293, 28.261], [0.03, 1.455, 30.18], [2.008, 2.824, 30.208], [2.027, 4.214, 28.295], [7.99, 5.642, 24.388], [0.032, 7.104, 26.351], [2.016, 8.495, 26.35], [2.031, 9.919, 24.41], [0.002, 5.575, 28.269], [7.963, 7.063, 30.219], [2.009, 8.468, 30.146], [2.027, 9.917, 28.228], [3.996, 0.04, 24.378], [4.027, 1.386, 26.33], [5.978, 2.781, 26.351], [5.961, 4.222, 24.414], [3.994, 11.293, 28.258], [3.965, 1.428, 30.156], [5.984, 2.798, 30.168], [5.964, 4.218, 28.226], [3.996, 5.638, 24.39], [3.963, 7.042, 26.345], [5.975, 8.495, 26.364], [5.961, 9.918, 24.357], [3.994, 5.575, 28.262], [4.024, 7.03, 30.184], [5.983, 8.462, 30.173], [5.964, 9.918, 28.308]]}, "run_times": ["r²SCAN+rVV10 relaxation of a strained layer in VASP, 2 runs (32 atoms): 924 to 1,851 s each on 16 vCPUs (Intel Xeon).", "r²SCAN and HSE06 levels of a strained layer in VASP, 2 runs (32 atoms): 1,783 to 3,178 s each on 16 vCPUs (AMD EPYC, Intel Xeon).", "r²SCAN levels of a strained layer, without and with spin–orbit coupling, in VASP, 2 runs (32 atoms): 646 to 668 s each on 16 vCPUs (AMD EPYC, Intel Xeon).", "r²SCAN relaxation of the superlattice in VASP (128 atoms): 1,553 s on 60 vCPUs (AMD EPYC)."]}